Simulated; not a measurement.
{"kind": "a ferroelectric domain wall in a random alloy", "material": "Al₀.₈₃₃Y₀.₁₆₇N", "phase": "wurtzite (P6₃mc), whose non-polar parent has flat hexagonal layers. That phase is assumed, and needn't be the stable one, nor switch in practice", "condition": "on its own relaxed lattice", "wall": "180° wall on (10-10), the zigzag inversion boundary IDB*", "method": "Plane-wave PAW DFT at 0 K, with no applied field and no zero-point energy, in the DFT code, whose builds are named with the runs below. The main method is r²SCAN+rVV10, on whose forces the structures were relaxed. The periodic cell has 216 sites and two walls, and is 25 Å long. It holds one random arrangement (number 3), with the guests spread evenly over the planes, and its lattice is the single domain's, relaxed in the host's shape. The wall's energy is the mean of four walls, from two cells in which the domains have changed places, so that the alloy's local preference for either domain cancels. One wall was then put at four places, 2.8 Å apart, which climbing elastic bands join, with the wall held flat, so that all the rows of atoms in one plane reverse together. A wall that moves row by row meets lower barriers. The learned potential PET-MAD proposed starts and steps. It relaxed 6 shaken copies of each single domain, 11 of each place of the wall and several starting paths for each band, and DFT tried the lowest. A copy of a single domain in which a row had reversed wasn't counted, though in a rich alloy one can be lower. The values in r²SCAN, PBEsol, LDA and HSE06 are single points on the main method's structures, stretched as each one's lattice of the pure host is, which tend to agree better than separate relaxations would. In a rich alloy the pure host's stretch leaves the other methods under stress. The DFT code's energies are on a shifted 2×2×1 k-mesh, at a cutoff of 540 eV (510 in HSE06). Its search for lower electronic states was on for each of those points, which were closed shells, without spin.", "numerical_checks": "One arrangement in a small cell is only a sample. Along one series of AlScN the wall's energy strayed from a smooth trend by up to about 20%. Barriers hold only for the cell that is named, since in AlN eight lone defects' effects on one changed by 100% of their mean size, on average, in a cell of twice the area.", "series": ["The 180° wall on (10-10), the zigzag inversion boundary IDB*, in AlN alloyed with Y, in arrangement 3, changing the share of its Al that is replaced", "The 180° wall on (10-10), the zigzag inversion boundary IDB*, in AlN with about 17% of its Al replaced, in arrangement 3, changing the guests"], "lab_check": "No measured barrier or binding energy was found, nor any directly measured wall energy, so those are unchecked. The main method met five of six marks on walls' structure and gap, which were set beforehand. At GaN's (10-10) wall one domain's Ga layers lie 7.5 pm along c from the other's N layers, against a measured 8 ± 1 (7% less), and the wall expands by 4.7 pm, against 0 ± 4, which is the miss (1.7% of the planes' spacing; Labat et al., doi:10.1021/acsnano.5b03857). That plane is lower than (11-20), as is seen. The gap there is unchanged within 0.4%, where luminescence suggests a fall of 0.55% (arXiv:1607.04036). That met its mark only barely, so small changes of a gap shouldn't be trusted. In GaN with 31% Sc, the steps between facing columns are 2% larger for the metals, and 15% smaller for N, than those imaged in a film that its authors modelled at that share (arXiv:2312.08645).", "wall_energy_mJ_per_m2": {"r²SCAN+rVV10": 224, "r²SCAN": 214, "PBEsol": 210, "LDA": 222, "HSE06": 212}, "mean_barrier_of_the_three_steps_in_both_directions_mJ_per_m2": {"r²SCAN+rVV10": 516, "r²SCAN": 515, "PBEsol": 465, "LDA": 489, "HSE06": 508}, "agreement": "The methods agree on the sign of the wall's energy, and span 6% of the largest value. The methods agree on the sign of the mean barrier to one step of the wall, and span 10% of the largest value.", "frame": "The wall lies in the xy plane, with the domain A above it and B below, and a step moves it upwards, so that B grows. From the non-polar parent, A's cations are shifted against its anions towards +x, and B's towards −x, and at a 90° wall both towards +z as well. A row is a line of atoms along x.", "steps": [{"band": 1, "cations_in_the_rows_that_reverse": {"Al": 10, "Y": 2}, "barrier_upwards_and_downwards_eV": {"r²SCAN+rVV10": [3.221, 3.4], "r²SCAN": [3.212, 3.385], "PBEsol": [2.907, 3.056], "LDA": [3.02, 3.162], "HSE06": [3.145, 3.335]}}, {"band": 2, "cations_in_the_rows_that_reverse": {"Al": 10, "Y": 2}, "barrier_upwards_and_downwards_eV": {"r²SCAN+rVV10": [3.183, 3.504], "r²SCAN": [3.175, 3.504], "PBEsol": [2.881, 3.143], "LDA": [2.975, 3.253], "HSE06": [3.127, 3.428]}}, {"band": 3, "cations_in_the_rows_that_reverse": {"Al": 10, "Y": 2}, "barrier_upwards_and_downwards_eV": {"r²SCAN+rVV10": [2.761, 2.934], "r²SCAN": [2.784, 2.937], "PBEsol": [2.525, 2.696], "LDA": [2.601, 2.791], "HSE06": [2.743, 2.904]}}], "in_r²SCAN+rVV10": {"lattice_Å": {"a": 3.225, "c": 5.077}, "shift_between_the_domains_as_a_share_of_the_pure_host's": 0.978, "wall's_area_in_the_cell_Å2": 98.3, "pure_host's_wall_energy_mJ_per_m2": 257, "bonds_and_charges": {"about": "An ion's neighbours are the counter-ions within 1.27 times the mean of its three shortest bonds.", "in_a_single_domain": {"Al": {"ions_by_number_of_neighbours": {"4": 90}, "shortest_mean_longest_bond_Å": [1.83, 1.914, 2.071], "least_and_most_Bader_charge": [2.48, 2.5]}, "N": {"least_and_most_Bader_charge": [-2.5, -2.04]}, "Y": {"ions_by_number_of_neighbours": {"4": 15, "5": 3}, "shortest_mean_longest_bond_Å": [2.143, 2.216, 2.748], "least_and_most_Bader_charge": [1.94, 2.0]}}, "within_2.9_Å_of_the_walls": {"Al": {"ions_by_number_of_neighbours": {"4": 40}, "shortest_mean_longest_bond_Å": [1.812, 1.905, 2.055], "least_and_most_Bader_charge": [2.48, 2.5]}, "N": {"least_and_most_Bader_charge": [-2.51, -2.21]}, "Y": {"ions_by_number_of_neighbours": {"4": 6, "5": 2}, "shortest_mean_longest_bond_Å": [2.15, 2.226, 2.744], "least_and_most_Bader_charge": [1.97, 2.01]}}}}, "gap_on_the_k-mesh,_which_misses_Γ,_in_a_single_domain_and_with_the_walls_eV": {"r²SCAN+rVV10": [4.19, 4.01], "HSE06": [5.02, 4.84]}, "structure_in_r²SCAN+rVV10": {"about": "The atoms within 2.9 Å of the plane where the domains were joined, in Å.", "cell": [[10.154, 0.0, 0.0], [0.0, 9.676, 0.0], [-0.224, 1.628, 25.078]], "atoms": ["Al -0.264 6.242 -1.830", "N 2.794 6.433 -1.827", "Al -0.284 0.179 -1.969", "N 2.916 -0.269 -2.054", "Al -0.464 3.261 -1.859", "N 2.991 3.493 -1.854", "Al 4.699 6.460 -1.842", "N 8.006 6.125 -1.927", "Al 4.782 -0.118 -1.931", "N 7.968 0.316 -1.998", "Al 4.827 3.326 -1.943", "N 7.768 3.219 -1.875", "Al 2.204 8.028 -1.048", "N 0.149 8.074 -1.053", "Y 2.565 1.589 -0.950", "N 0.298 1.715 -1.170", "Al 2.261 4.869 -0.909", "N 0.313 4.743 -0.869", "Y 7.559 8.087 -1.013", "N 5.266 8.033 -0.955", "Al 7.212 1.683 -1.013", "N 5.228 1.599 -0.990", "Al 7.192 4.744 -1.002", "N 5.297 4.887 -1.012", "Al 0.388 8.080 0.944", "N 2.308 8.138 0.872", "Y 0.049 1.698 0.969", "N 2.281 1.603 1.183", "Al 0.439 4.863 1.023", "N 2.370 4.825 1.031", "Al 5.331 8.102 0.965", "N 7.188 8.226 1.149", "Al 5.399 1.612 0.972", "N 7.416 1.639 0.900", "Al 5.295 4.801 0.914", "N 7.167 4.612 0.840", "Al 2.850 9.686 1.910", "N -0.399 9.471 1.944", "Al 2.878 3.180 1.925", "N -0.463 3.561 2.022", "Al 2.874 6.524 1.803", "N -0.004 6.480 1.792", "Al 7.852 9.744 1.895", "N 4.742 9.711 1.840", "Al 7.824 3.253 1.872", "N 4.792 3.198 1.874", "Y 7.936 6.335 1.889", "N 4.811 6.447 1.843"]}, "run_times": ["r²SCAN+rVV10 relaxation of the unit cell, with starts or steps proposed by the learned potential PET-MAD, and its Berry phases (4 atoms): 26 s on 8 vCPUs (AMD EPYC).", "r²SCAN+rVV10 relaxations and elastic bands of a clean wall in the DFT code, with starts or steps proposed by the learned potential PET-MAD (36 atoms): 259 s on 8 vCPUs (AMD EPYC).", "r²SCAN+rVV10 single points, with a search for lower electronic states (36 atoms): 39 s on 8 vCPUs (AMD EPYC).", "r²SCAN+rVV10 relaxations of the alloy's two single domains, in the DFT code, with starts or steps proposed by the learned potential PET-MAD (216 atoms): 484 s on 16 vCPUs (AMD EPYC).", "r²SCAN+rVV10 relaxations of the alloy with the wall at one place, in the DFT code, with starts or steps proposed by the learned potential PET-MAD, 5 runs (216 atoms): 172 to 349 s each on 16 vCPUs (AMD EPYC, Intel Xeon).", "r²SCAN+rVV10 elastic bands of one step of the wall, in the DFT code, with starts or steps proposed by the learned potential PET-MAD, 3 runs (216 atoms): 1,283 to 1,580 s each on 16 vCPUs (AMD EPYC).", "r²SCAN+rVV10 single points, with a search for lower electronic states (216 atoms): 2,628 s on 16 vCPUs (Intel Xeon).", "r²SCAN relaxation of the unit cell, with starts or steps proposed by the learned potential PET-MAD, and its Berry phases (4 atoms): 22 s on 8 vCPUs (AMD EPYC).", "r²SCAN single points, with a search for lower electronic states (216 atoms): 903 s on 16 vCPUs (AMD EPYC).", "PBEsol relaxation of the unit cell, with starts or steps proposed by the learned potential PET-MAD, and its Berry phases (4 atoms): 20 s on 8 vCPUs (AMD EPYC).", "PBEsol single points, with a search for lower electronic states (216 atoms): 337 s on 16 vCPUs (Intel Xeon).", "LDA relaxation of the unit cell, with starts or steps proposed by the learned potential PET-MAD, and its Berry phases (4 atoms): 17 s on 8 vCPUs (AMD EPYC).", "LDA single points, with a search for lower electronic states (216 atoms): 206 s on 16 vCPUs (AMD EPYC).", "HSE06 relaxation of the unit cell, with starts or steps proposed by the learned potential PET-MAD (4 atoms): 19 s on 8 vCPUs (AMD EPYC).", "HSE06 single points, with a search for lower electronic states (216 atoms): 122 s on one H200."]}